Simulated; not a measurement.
{"formula": "Ca2NiPoO6", "space_group": "P2_1/c", "property": "Bader charges", "method": {"name": "r²SCAN+U (U = 2.4 eV on Ni), with Bader's analysis of the density", "program": "our DFT code", "known_error": "In our tests on over 100 crystals, our DFT code's and VASP's mean charges of an element differed by 0.01 e in the median, and by about 0.3 e at most, in perchlorates, where our DFT code's match a calculation with all the electrons."}, "notes": ["A Bader charge is not an oxidation state: in a salt it's usually smaller, and in an alloy it also counts how the atoms share the space.", "Our own script averages the atoms' charges, and gives any maximum of the density on a bond between two like atoms of a non-metal or metalloid to those atoms.", "The values leave out spin–orbit coupling.", "The remaining notes are on the crystal's structure and ground state.", "Nearly all the compounds of Po from which the hull is built are copies of like elements' compounds, so a missing competing phase is likelier than usual.", "In our tests on oxides of divalent Mn or Ni, the gap in r²SCAN with a U was mostly too narrow, by up to 1.8 eV.", "r²SCAN+U can choose the wrong magnetic order, or give one to a crystal that really has none."], "values": {"mean_charges_e": {"Ca": 1.61, "Ni": 1.39, "Po": 2.93, "O": -1.26}, "mean_basin_volumes_Å3": {"Ca": 11.5, "Ni": 8.8, "Po": 11.6, "O": 13.3}}, "structure": {"cell": {"a": 5.505, "b": 5.694, "c": 9.528, "beta": 124.44}, "sites": [["Ca", "4e", 0.2301, 0.0583, 0.7471], ["Ni", "2a", 0, 0, 0], ["Po", "2d", 0.5, 0, 0.5], ["O", "4e", 0.1472, 0.1987, 0.4482], ["O", "4e", 0.2472, 0.7046, 0.4426], ["O", "4e", 0.3571, 0.04, 0.2507]], "relaxed_in": "r²SCAN+U (U = 2.4 eV on Ni)", "starting_structure": "a guess, made by putting other elements into another crystal's structure, with its cell estimated from like compounds, by learned potentials and a fit to DFT's volumes"}, "ground_state": {"method": "r²SCAN+U", "program": "our DFT code", "energy_above_hull_meV_per_atom": 17, "magnetic_order": "antiferromagnetic"}, "run_times": {"this_property": ["Our DFT code, r²SCAN+U single point with Bader charges (40 atoms, 96 k-points, spin-polarised): 1.8 min on 16 vCPUs (AMD EPYC)."]}}